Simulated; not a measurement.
{"formula": "MnAuSb", "space_group": "F-43m", "property": "Mössbauer parameters", "of": {"nucleus": "197Au"}, "method": {"name": "r²SCAN", "program": "dft", "known_error": "In our tests on ten salts, and no alloy, its splittings missed the measured ones by 0.4 mm/s on average, and by as much where they were small."}, "notes": ["The parameters are for atoms at rest. They are calculated with harder PAW data than usual. Velocities are for the γ ray of 77.3 keV.", "The hyperfine field rests on the calculated magnetic order, leaves out its orbital and dipolar parts, which can be as large, and isn't given as a value. It has hardly been tested at this nucleus, and may be several times off.", "The line was fitted to shifts from −1.47 to +2.45 mm/s, so one outside that range may be further off.", "The values leave out spin–orbit coupling.", "The remaining notes are on the crystal's structure and ground state.", "A crystal with this formula and space group has been made, but this one began from another, predicted structure, and needn't have the same arrangement of atoms.", "r²SCAN can give a metal moments that are too large, or that the real one lacks, and can choose the wrong order.", "r²SCAN's large moments on Mn made several metals' volumes over 5% too large in our tests."], "values": {"sites": {"Au": {"isomer_shift_mm_per_s": null, "quadrupole_splitting_mm_per_s": 0, "contact_hyperfine_field_T": null}}}, "structure": {"cell": {"a": 6.336}, "sites": [["Mn", "4a", 0, 0, 0], ["Au", "4c", 0.25, 0.25, 0.25], ["Sb", "4d", 0.75, 0.75, 0.75]], "relaxed_in": "r²SCAN", "starting_structure": "a calculated one from the Open Quantum Materials Database"}, "ground_state": {"method": "r²SCAN", "program": "dft", "energy_above_hull_meV_per_atom": 115, "magnetic_order": "ferromagnetic"}, "notes_on_the_results": {"notes": ["At Au the isomer shift comes out as +2.81 mm/s.", "At Au the calculation gives a contact hyperfine field of −197.0 T, counted as positive along the crystal's net spin moment.", "By Löwdin's projections, Au's d orbitals hold 9.72 electrons. These counts move charge from anions to cations, so they compare only between sites with like neighbours, and to about 0.03 electron.", "The isomer shift is against a source in Pt, from the density at the nucleus by a straight line that is fitted to the measured shifts of 12 sites. It misses those by nearly a fifth of their range, so the shift isn't given as a value.", "The remaining notes are on the crystal's structure and ground state.", "Another structure of this formula, a measured one (COD 1510238) in space group F-43m too but with its atoms arranged differently, lies 80 meV per atom below the crystal."]}, "run_times": {"this_property": ["r²SCAN single point with electric field gradients (3 atoms, 25×25×25 k-mesh, spin-polarised, 800 eV cutoff): 2.0 min on 16 vCPUs (Intel Xeon).", "r²SCAN single point with electric field gradients (3 atoms, 18×18×18 k-mesh, spin-polarised, 800 eV cutoff): 3.4 min on 4 vCPUs (Intel Xeon).", "r²SCAN single point (3 atoms, 16×16×16 k-mesh, spin-polarised): 85 s on 4 vCPUs (Intel Xeon).", "Together these used 51 vCPU-minutes."]}}